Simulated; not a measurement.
{"formula": "CeTh3Bi4", "space_group": "Cmmm", "property": "electric field gradients and quadrupole couplings", "method": {"name": "r²SCAN+rVV10", "program": "dft", "known_error": "In our tests on 74 crystals, none a known magnet or with a U, 83 quadrupole couplings lay typically 10% from the measured ones, but small ones can be far off, and in four salts with nearly degenerate d orbitals Fe's Mössbauer splittings were mostly 1.6 to 3 times too large."}, "notes": ["Spin–orbit coupling is left out, which can move the gradients at and beside Ce, Th and Bi. In our tests it moved some heavy elements' by next to nothing, and Bi's in Bi₂Se₃ by over half.", "The gradients are those of the magnetic state, whose order, uneven filling of the orbitals or slight distortion can give a site a gradient or an asymmetry that the structure's symmetry forbids. An NQR line leaves out the hyperfine field of that order, which would split it.", "The remaining notes are on the crystal's structure and ground state.", "r²SCAN leaves the 4f electron of trivalent Ce at the Fermi level, which can make an insulator a metal. A partly filled 4f shell has several states in r²SCAN, and a calculation can end in one that is up to 0.1 eV per atom above the lowest.", "r²SCAN+rVV10 can give a metal moments that are too large, or that the real one lacks, and can choose the wrong order."], "caution": "Some of these results are doubtful; see the notes after them.", "values": {"sites": null}, "structure": {"cell": {"a": 9.172, "b": 12.953, "c": 4.581}, "sites": [["Ce", "2a", 0, 0, 0], ["Th", "2b", 0.5, 0, 0], ["Th", "4f", 0.25, 0.25, 0.5], ["Bi", "4h", 0.2511, 0, 0.5], ["Bi", "4i", 0, 0.2501, 0]], "relaxed_in": "r²SCAN+rVV10", "starting_structure": "a calculated one from the Open Quantum Materials Database"}, "ground_state": {"method": "r²SCAN+rVV10", "program": "dft", "energy_above_hull_meV_per_atom": 8, "magnetic_order": "ferromagnetic", "kind_of_order_is_decided_in_this_method": false}, "notes_on_the_results": {"notes": ["The gradients are for atoms at rest. Vzz is the tensor's principal value of largest size, in 10²¹ V/m², and η its asymmetry. C_Q is the size of eQVzz/h, for ²⁰⁹Bi, which has spin 9/2 and Q = −422 mb (arXiv:2503.19488). A site's number counts its element's sites in the structure's order. None is given as a value, since a gradient at Bi didn't settle.", "At Bi1, Vzz = −1.25 along b (towards a neighbouring Th) and η = 0.03, so ²⁰⁹Bi has C_Q = 12.8 MHz and its highest NQR line at 2.13 MHz. A coarser mesh of k-points changes it by 14%.", "The gradient at Bi2 didn't settle, since its Vzz of about +0.76 changes by 0.30 on a coarser mesh of k-points.", "Vzz at other sites: Ce −0.09, Th1 +0.40 (with η = 0.91, so of unsure sign), Th2 −0.64. Vzz at Ce is unsure, since the f shell may be partly filled, and this calculation can't be relied on for which of its orbitals are filled. Vzz at Th1 is unsure, since it changes much with the k-points.", "At another element's site that isn't called unsure, a coarser mesh of k-points may change the gradient by up to a quarter, or by 0.04 × 10²¹ V/m² where it is small.", "The remaining notes are on the crystal's structure and ground state.", "The magnetic order is undecided, since the lowest states are too close to rank with confidence."]}, "run_times": {"this_property": ["r²SCAN+rVV10 single point with electric field gradients (8 atoms, 1,458 k-points, spin-polarised, 800 eV cutoff): 6.5 min on 16 vCPUs (AMD EPYC).", "r²SCAN+rVV10 single point with electric field gradients (8 atoms, 704 k-points, spin-polarised, 800 eV cutoff): 17 min on 32 vCPUs (Intel Xeon).", "r²SCAN+rVV10 single point (8 atoms, 336 k-points, spin-polarised): 2.4 min on 16 vCPUs (AMD EPYC).", "Together these used 11 vCPU-hours."]}}